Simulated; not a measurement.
{"formula": "Am2Ti2O5S2", "space_group": "I4/mmm", "property": "Bader charges", "method": {"name": "r²SCAN, with Bader's analysis of the density", "program": "our DFT code", "known_error": "In our tests on over 100 crystals, our DFT code's and VASP's mean charges of an element differed by 0.01 e in the median, and by about 0.3 e at most, in perchlorates, where our DFT code's match a calculation with all the electrons."}, "notes": ["Sites are numbered by element in the order of the structure's list, and are given only where an element's atoms differ by 0.05 e or more.", "A Bader charge is not an oxidation state: in a salt it's usually smaller, and in an alloy it also counts how the atoms share the space.", "Our own script averages the atoms' charges, and gives any maximum of the density on a bond between two like atoms of a non-metal or metalloid to those atoms.", "Electrons between the atoms, as in an electride, count as an atom's unless the density has a maximum there.", "The values leave out spin–orbit coupling.", "The remaining notes are on the crystal's structure and ground state.", "Nearly all the compounds of Am from which the hull is built are copies of like elements' compounds, so a missing competing phase is likelier than usual.", "A partly filled 5f shell has several states in r²SCAN, and a calculation can end in one that is up to 0.1 eV per atom above the lowest, with another gap and another ranking of the magnetic orders. In our tests against measurement, r²SCAN bound trivalent americium too weakly, by about 0.8 eV for each Am atom, and tetravalent by 0.4. So it can make americium divalent where it really isn't.", "The ground state's moments on americium are the spins alone, without the orbital moments that spin–orbit coupling brings. In trivalent americium, the usual kind, the orbital moment cancels the spin, so americium may really have no moment.", "r²SCAN puts the filled 5f levels of americium too high and the empty ones too low, which can close a gap, and then makes its magnetic order unreliable.", "Without a U, r²SCAN can turn an insulating oxide or halide with moments into a metal.", "r²SCAN can give a metal moments that are too large, or that the real one lacks, and can choose the wrong order."], "caution": "The crystal's structure or ground state is in some doubt; see the notes after the results.", "structure": {"cell": {"a": 3.826, "c": 23.062}, "sites": [["Am", "4e", 0, 0, 0.3343], ["Ti", "4e", 0, 0, 0.0779], ["O", "2a", 0, 0, 0], ["O", "8g", 0, 0.5, 0.097], ["S", "4e", 0, 0, 0.2037]], "relaxed_in": "r²SCAN", "starting_structure": "a calculated one, made by putting other elements into a structure from the Materials Project or the Crystallography Open Database, with its cell estimated from like compounds, by learned potentials and a fit to DFT's volumes"}, "values": {"mean_charges_e": {"Am": 1.91, "Ti": 2.31, "O": -1.22, "S": -1.18}, "charges_of_unlike_sites_e": {"O1": -1.08, "O2": -1.25}, "mean_basin_volumes_Å3": {"Am": 17.0, "Ti": 7.4, "O": 14.4, "S": 22.6}}, "ground_state": {"method": "r²SCAN", "program": "our DFT code", "energy_above_hull_meV_per_atom": 0, "magnetic_order": "ferromagnetic", "kind_of_order_is_decided_in_this_method": false}, "notes_on_the_results": {"notes": ["The remaining notes are on the crystal's structure and ground state.", "The magnetic order is undecided, since the lowest states are too close to rank with confidence.", "Spin–orbit coupling takes the ground state's density of states at the Fermi level from 0.06 to 0.08 per eV per atom."]}, "run_times": {"this_property": ["Our DFT code, r²SCAN single point with Bader charges (11 atoms, 784 k-points, spin-polarised): 57 s on 16 vCPUs (Intel Xeon)."]}}